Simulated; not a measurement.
{"formula": "K3VO(CO3)(O2)2", "space_group": "Cm", "property": "electronic permittivity and Born charges", "method": {"name": "HSE06 perturbation theory, with the ions held, on the structure from r²SCAN", "program": "dft", "known_error": "In our tests of HSE06 on 19 crystals without moments, the electronic permittivity was typically 2% from the measured one, and at worst 35% too low."}, "notes": ["The indices and the reflectance, at normal incidence, hold well below the gap and above the vibrations, and the polarisability is by Clausius and Mossotti's relation. A single permittivity is a mean over directions, and the single index and the reflectance follow from the mean electronic permittivity. The principal indices are listed lowest first, and the birefringence is their spread.", "Tensors have x along a and y in the plane of a and b, and a Born tensor is that of the atom at its site's listed position, with a row for each direction of the field. An element's sites are numbered in the structure's order.", "The structure's stability wasn't tested in HSE06.", "The remaining notes are on the crystal's structure and ground state.", "In a chromate or an alkali metal's vanadate, the gap in r²SCAN can be too wide, as four were by 15 to 23% in our tests."], "values": {"electronic_permittivity": 2.48, "refractive_index": 1.57, "principal_refractive_indices": [1.563, 1.575, 1.586], "birefringence": 0.023, "reflectance_below_the_gap": 0.05, "electronic_polarisability_Å3_per_formula_unit": 15.2, "electronic_permittivity_tensor": [[2.48, 0, 0.04], [0, 2.48, 0], [0.04, 0, 2.48]], "born_charges_e": [{"site": "K1", "mean": 1.34, "tensor": [[1.4, 0, -0.04], [0, 1.3, 0], [0.01, 0, 1.32]]}, {"site": "K2", "mean": 1.21, "tensor": [[1.09, 0.02, -0.05], [-0.13, 1.24, -0.22], [-0.06, 0, 1.28]]}, {"site": "V", "mean": 2.96, "tensor": [[2.34, 0, 0.17], [0, 3.09, 0], [-0.03, 0, 3.46]]}, {"site": "C", "mean": 2.01, "tensor": [[3.03, 0, 0.85], [0, 0.33, 0], [0.61, 0, 2.66]]}, {"site": "O1", "mean": -1.35, "tensor": [[-0.73, 0, 0.15], [0, -0.66, 0], [0.22, 0, -2.65]]}, {"site": "O2", "mean": -1.37, "tensor": [[-1.89, 0, 0.11], [0, -0.63, 0], [0.04, 0, -1.6]]}, {"site": "O3", "mean": -1.31, "tensor": [[-1.57, 0, -0.38], [0, -0.44, 0], [-0.17, 0, -1.92]]}, {"site": "O4", "mean": -1.47, "tensor": [[-2.05, 0, -0.86], [0, -0.87, 0], [-0.79, 0, -1.48]]}, {"site": "O5", "mean": -0.77, "tensor": [[-1.06, 0.29, 0.09], [0.91, -0.66, -0.19], [0.21, -0.09, -0.59]]}, {"site": "O6", "mean": -0.84, "tensor": [[-0.3, 0.19, -0.04], [-0.45, -1.64, -0.03], [-0.09, -0.09, -0.59]]}]}, "structure": {"cell": {"a": 8.876, "b": 9.232, "c": 5.583, "beta": 122.79}, "sites": [["K", "2a", 0, 0, 0], ["K", "4b", 0.0341, 0.2831, 0.5446], ["V", "2a", 0.4019, 0, 0.9065], ["C", "2a", 0.7416, 0, 0.2595], ["O", "2a", 0.2971, 0, 0.5618], ["O", "2a", 0.6432, 0, 0.3637], ["O", "2a", 0.6518, 0, 0.9786], ["O", "2a", 0.9099, 0, 0.4076], ["O", "4b", 0.2888, 0.1395, -0.0028], ["O", "4b", 0.4258, 0.2073, 0.9705]], "relaxed_in": "r²SCAN", "starting_structure": "a measured one from the Crystallography Open Database"}, "ground_state": {"method": "r²SCAN", "program": "dft", "energy_above_hull_meV_per_atom": 56, "magnetic_order": "none"}, "run_times": {"this_property": ["HSE06 single point (13 atoms, 24 k-points): 11 s on 16 vCPUs (AMD EPYC).", "HSE06 DFPT permittivity and Born charges with their ground state (13 atoms, 24 k-points, further k-points of its own for the field's response): 32 s on 16 vCPUs (AMD EPYC).", "Together these used 11 vCPU-minutes."]}}